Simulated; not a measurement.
{"formula": "LuCoC2", "space_group": "Amm2", "property": "electron–phonon coupling and superconductivity", "method": {"name": "Harmonic phonons and their coupling to the electrons by linear response in r²SCAN, without spin–orbit coupling, and then the isotropic Eliashberg equations, with an assumed μ* of 0.13, the conventional value (arXiv:cond-mat/9604124), which we take at the phonons' root mean square energy", "program": "dft", "known_error": "In our tests on 39 superconductors it gave 0.3 to 5.5 times the measured transition temperature, and typically 1.3 times, on 20 its λ was typically 1.5 times the value inferred from experiment, and a few metals that hardly superconduct, or don't, got transitions of up to 12 K."}, "notes": ["The mesh of phonons stands for a supercell 11 Å wide. The electrons' smearing of 0.4 eV, with which the phonons were calculated, can hide a weak charge-density wave. For the sums over the Fermi surface, the phonons and their coupling were interpolated onto a much denser mesh.", "The anisotropic transition temperature is from equations that let the gap vary over the Fermi surface, and follow the density of states away from the Fermi level.", "A transition temperature of zero means that none was found down to 0.1 K."], "caution": "Some of these results are doubtful; see the notes after them.", "values": {"electron_phonon_coupling_lambda": 0.32, "lambda_by_the_element_that_moves": {"Lu": 0.07, "Co": 0.11, "C": 0.14}, "three_lowest_branches_share_of_lambda_percent": 20, "most_strongly_coupled_share_of_the_zone_that_gives_half_of_lambda_percent": 25, "superconducting_temperature_K": 0.0, "superconducting_temperature_at_other_mu_star_K": {"0.10": 0.27, "0.16": 0}, "superconducting_temperature_anisotropic_K": 0.12, "sommerfeld_coefficient_with_phonon_enhancement_mJ_per_K2_per_mol_of_formula_units": 5.2, "states_of_both_spins_at_fermi_level_per_eV_per_atom": 0.42, "plasma_energy_eV": 2.6, "root_mean_square_fermi_speed_1e6_m_per_s": 0.26, "coupling_weighted_logarithmic_mean_phonon_energy_meV": 34, "coupling_weighted_root_mean_square_phonon_energy_meV": 49, "lambda_times_mean_square_phonon_energy_meV2": 770, "phonon_energy_below_which_half_of_lambda_lies_meV": 36, "highest_phonon_energy_meV": 170}, "measured": ["The measured Sommerfeld coefficient is 5.9 mJ/K² per mole of formula units, from 1.7 to 7.7 K, from the heat capacity, on a single crystal (Steiner et al., arXiv:1802.02061, 2018).", "A measured coefficient includes the enhancement of the electrons' mass by phonons and by spin fluctuations.", "Measured: Sommerfeld coefficient 1.48 mJ/(K² mol of atoms) (from 1.7 to 7.7 K, from the heat capacity, on a single crystal)."], "structure": {"cell": {"a": 3.435, "b": 4.442, "c": 5.911}, "sites": [["Lu", "2a", 0, 0, 0], ["Co", "2b", 0.5, 0, 0.3833], ["C", "4e", 0.5, 0.1549, 0.6928]], "relaxed_in": "r²SCAN", "starting_structure": "a calculated one from the Materials Project"}, "ground_state": {"method": "r²SCAN", "program": "dft", "energy_above_hull_meV_per_atom": 0, "magnetic_order": "none"}, "notes_on_the_results": {"notes": ["The density of states is averaged over much less than 0.1 eV, and a mean over that range differs from it.", "With an eighth of the points on the mesh for the Fermi surface, λ comes out within 1%. The full mesh's density of states is within 3% of the converged one. The phonons' own mesh wasn't refined. At q = (0, 0, 1), q = (0, 0.5, 0.5), q = (0.5, 0, 1) and q = (0.5, 0.5, 0.5) in the reciprocal axes of the cell that is given, where a distortion would double the primitive cell, the phonons are merely interpolated, so an instability there could be missed.", "The remaining notes are on the crystal's structure and ground state.", "Learned potentials relaxed some other structures of this formula and put them higher, and DFT didn't calculate them, so one may still be lower."]}, "run_times": {"this_property": ["r²SCAN single point (4 atoms, 192 k-points): 6 s on 4 vCPUs (Intel Xeon).", "r²SCAN relaxation (4 atoms, 900 k-points, 5 steps): 21 s on 4 vCPUs (Intel Xeon).", "r²SCAN relaxation (4 atoms, 4,500 k-points, 5 steps): 10 s on 16 vCPUs (AMD EPYC).", "r²SCAN DFPT electron–phonon coupling with its ground state, Boltzmann resistivity and Eliashberg equations (4 atoms, 972 k-points, 36-point q-mesh, 18,432-point fine k- and q-mesh): 29 min on 60 vCPUs (Intel Xeon).", "Together these used 29 vCPU-hours."]}}